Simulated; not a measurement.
{"formula": "Zn2NiO4", "space_group": "Imma", "property": "surface energy and work function", "of": {"face": "(1 1 0)", "termination": "half a plane of Zn, with ZnNiO4 at 1.02 Å beneath it as cut"}, "method": {"name": "r²SCAN on a slab", "program": "dft", "known_error": "In our r²SCAN tests on four faces of Fe and Ni, work functions were 0.25 to 1.0 eV too low, and Fe's mean surface energy matched measurement; other magnets' are untested."}, "notes": ["The slab was started in the crystal's magnetic order, and no other was tried at the face.", "The surface stress is rough: in our test on one face of a metal, it went from 0.8 to 1.9 N/m with the mesh and the thickness.", "The cut leaves half of one plane on each side, and a face that ends in a whole plane can have very different values.", "The cut breaks 11.5 Zn–O (1.92 to 2.02 Å) and 5.8 Ni–O (1.92 Å) bonds per nm², for the two new faces together.", "The slab's atoms weren't shaken in DFT, so any distortion that orders the orbitals at the face may have been missed. In our tests with a U on six faces whose ions have a choice of orbitals, shaking lowered two surface energies, by 12 and 23%.", "The slab is bare and stoichiometric. A learned potential (PET-OMat) chose its cut and starting positions, from which r²SCAN relaxed it. A reconstruction may have been missed, and no other thickness was tried.", "The remaining notes are on the crystal's structure and ground state.", "Without a U, r²SCAN can turn an insulating oxide or halide with moments into a metal.", "r²SCAN can give a metal moments that are too large, or that the real one lacks, and can choose the wrong order."], "caution": "Some of these results are doubtful; see the notes after them.", "structure": {"cell": {"a": 5.752, "b": 5.781, "c": 8.505}, "sites": [["Zn", "4c", 0.25, 0.25, 0.25], ["Zn", "4e", 0, 0.25, 0.6441], ["Ni", "4a", 0, 0, 0], ["O", "8h", 0, 0.0133, 0.2191], ["O", "8i", 0.2187, 0.25, 0.9981]], "relaxed_in": "r²SCAN", "starting_structure": "a guess, made by putting other elements into another crystal's structure, and relaxing or resizing it with learned potentials", "slab": {"atoms": 84, "thickness_A": 12.2, "surface_cell": {"a": 8.16, "b": 8.5, "gamma": 90.0}}}, "values": {"surface_energy_J_per_m2": 1.04, "work_function_eV": 5.84, "tensile_surface_stress_averaged_over_directions_N_per_m": 1.9, "outer_atoms_move_out_from_slab_middle_A": {"Zn": -0.7}}, "ground_state": {"method": "r²SCAN", "program": "dft", "energy_above_hull_meV_per_atom": 41, "magnetic_order": "ferromagnetic", "kind_of_order_is_decided_in_this_method": false}, "notes_on_the_results": {"notes": ["Relaxing moves Zn atoms by up to 1.2 Å, so the values are of a face that has rearranged, and may no longer end as it was cut.", "In r²SCAN+U (U = 2.4 eV on Ni) the crystal is a metal. Here it's relaxed and cut without the U, which our slabs keep only for closed shells, or for magnets with a clear gap. The slab's d or f electrons may still have settled in other orbitals than the crystal's, which isn't checked directly.", "Another cut of this face gives 1.04 J/m², as the mean of its two sides.", "The remaining notes are on the crystal's structure and ground state.", "The magnetic order is undecided, since the lowest states are too close to rank with confidence."]}, "run_times": {"this_property": ["The learned potential PET-OMat, first guess at the structure, which DFT may not use (14 atoms): 13 s on 4 vCPUs (AMD EPYC).", "The learned potential PET-OMat, screening and relaxations of candidate slabs, 3 runs (at most 96 atoms): from 3.8 min (1 face) to 6.6 min (12 faces) on 16 vCPUs (AMD EPYC), summing to 15 min.", "r²SCAN relaxation in a fixed cell, 7 runs (spin-polarised, cell with vacuum): from 2.3 min (42 atoms, 49 k-points, 6 steps) to 11 min (84 atoms, 28 k-points, 7 steps) on 16 vCPUs, summing to 41 min.", "r²SCAN single point, 13 runs (spin-polarised): from 43 s (14 atoms, 1,400 k-points) to 5.4 min (84 atoms, 60 k-points, cell with vacuum) on 16 vCPUs, summing to 36 min.", "Together these used 25 vCPU-hours.", "These runs were for 7 cuts of its faces together."]}}